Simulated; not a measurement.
{"formula": "Na3Al(HPO4)(PO4)(OH)", "space_group": "C2/m", "property": "electric field gradients and quadrupole couplings", "method": {"name": "r²SCAN", "program": "dft", "known_error": "In our tests on 74 crystals, 83 quadrupole couplings of various elements lay typically 10% from the measured ones, and within 25% four times in five, though small ones can be far off."}, "notes": ["The gradients are for atoms at rest. Vzz is the tensor's principal value of largest size. A coupling is the size of eQVzz/h, for the isotope's tabulated quadrupole moment Q (Stone, IAEA, INDC(NDS)-0833, 2021). A site's number counts its element's sites in the structure's order.", "Our tests had no ²H. Where water or a CH₃, NH₃ or NH₄ group turns, a measured coupling is an average, and can be far smaller.", "The remaining notes are on the crystal's structure and ground state.", "The gap in r²SCAN is typically 20 to 30% too narrow, by our tests."], "caution": "Some of these results are doubtful; see the notes after them.", "values": {"sites": {"Na1": {"Vzz_1e21_V_per_m2": -2.72, "asymmetry": 0.75, "isotope": "23Na", "quadrupole_coupling_size_MHz": 6.85, "highest_NQR_line_MHz": 3.73}, "Na2": {"Vzz_1e21_V_per_m2": 0.58, "asymmetry": 0.2, "isotope": "23Na", "quadrupole_coupling_size_MHz": 1.46, "highest_NQR_line_MHz": 0.735}, "Na3": {"Vzz_1e21_V_per_m2": -1.67, "asymmetry": 0.09, "isotope": "23Na", "quadrupole_coupling_size_MHz": 4.21, "highest_NQR_line_MHz": 2.11}, "Al": {"Vzz_1e21_V_per_m2": 1.44, "asymmetry": 0.79, "Vzz_axis": "towards a neighbouring O", "isotope": "27Al", "quadrupole_coupling_size_MHz": 5.12, "highest_NQR_line_MHz": 1.4}, "H1": {"Vzz_1e21_V_per_m2": 2.62, "asymmetry": 0.15, "isotope": "2H", "quadrupole_coupling_size_MHz": 0.181, "highest_NQR_line_MHz": 0.143}, "H2": {"Vzz_1e21_V_per_m2": 4.32, "asymmetry": 0.05, "isotope": "2H", "quadrupole_coupling_size_MHz": 0.298, "highest_NQR_line_MHz": 0.227}, "P1": {"Vzz_1e21_V_per_m2": 3.41, "asymmetry": 0.72}, "P2": {"Vzz_1e21_V_per_m2": 3.07, "asymmetry": 0.89}, "O1": {"Vzz_1e21_V_per_m2": 8.24, "asymmetry": 0.44, "isotope": "17O", "quadrupole_coupling_size_MHz": 5.1, "highest_NQR_line_MHz": 1.48}, "O2": {"Vzz_1e21_V_per_m2": 12.0, "asymmetry": 0.83, "isotope": "17O", "quadrupole_coupling_size_MHz": 7.4, "highest_NQR_line_MHz": 2.01}, "O3": {"Vzz_1e21_V_per_m2": 12.3, "asymmetry": 0.63, "isotope": "17O", "quadrupole_coupling_size_MHz": 7.59, "highest_NQR_line_MHz": 2.13}, "O4": {"Vzz_1e21_V_per_m2": 8.32, "asymmetry": 0.02, "isotope": "17O", "quadrupole_coupling_size_MHz": 5.15, "highest_NQR_line_MHz": 1.54}, "O5": {"Vzz_1e21_V_per_m2": 8.22, "asymmetry": 0.18, "isotope": "17O", "quadrupole_coupling_size_MHz": 5.09, "highest_NQR_line_MHz": 1.52}, "O6": {"Vzz_1e21_V_per_m2": 9.5, "asymmetry": 0.24, "isotope": "17O", "quadrupole_coupling_size_MHz": 5.88, "highest_NQR_line_MHz": 1.74}, "O7": {"Vzz_1e21_V_per_m2": 9.66, "asymmetry": 0.24, "isotope": "17O", "quadrupole_coupling_size_MHz": 5.98, "highest_NQR_line_MHz": 1.77}}}, "structure": {"cell": {"a": 15.23, "b": 7.046, "c": 7.018, "beta": 96.65}, "sites": [["Na", "4e", 0.25, 0.25, 0], ["Na", "4h", 0, 0.2349, 0.5], ["Na", "4i", 0.3874, 0, 0.7866], ["Al", "4f", 0.25, 0.25, 0.5], ["H", "4i", 0.0612, 0, 0.8971], ["H", "4i", 0.1916, 0, 0.6789], ["P", "4i", 0.1201, 0, 0.207], ["P", "4i", 0.3782, 0, 0.2752], ["O", "4i", 0.0264, 0, 0.2604], ["O", "4i", 0.1197, 0, 0.9791], ["O", "4i", 0.2414, 0, 0.6059], ["O", "4i", 0.3338, 0, 0.0697], ["O", "4i", 0.4781, 0, 0.2876], ["O", "8j", 0.1511, 0.321, 0.6163], ["O", "8j", 0.1715, 0.1799, 0.2733]], "relaxed_in": "r²SCAN", "starting_structure": "a calculated one from the Materials Project"}, "ground_state": {"method": "r²SCAN", "program": "dft", "energy_above_hull_meV_per_atom": 0, "magnetic_order": "none"}, "notes_on_the_results": {"notes": ["By Löwdin's projections, Al's p orbital along the axis of Vzz holds 0.43 electrons, and the two across it 0.41 each on average. These counts move charge from anions to cations, so they compare only between sites with like neighbours, and to about 0.03 electron. In our tests an imbalance of under 0.2 electron followed the gradient poorly.", "Where the asymmetry is near 1, Vzz's sign and axis say little."]}, "run_times": {"this_property": ["r²SCAN single point with electric field gradients (34 atoms, 120 k-points): 10 s on 16 vCPUs (AMD EPYC).", "r²SCAN single point (34 atoms, 120 k-points): 18 s on 16 vCPUs (AMD EPYC).", "Together these used 7.5 vCPU-minutes."]}}